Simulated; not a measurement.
{"formula": "CaScZn17", "space_group": "R3m", "property": "Bader charges", "method": {"name": "r²SCAN, with Bader's analysis of the density", "program": "our DFT code", "known_error": "In our tests on over 100 crystals, our DFT code's and VASP's mean charges of an element differed by 0.01 e in the median, and by about 0.3 e at most, in perchlorates, where our DFT code's match a calculation with all the electrons."}, "notes": ["Sites are numbered by element in the order of the structure's list, and are given only where an element's atoms differ by 0.05 e or more.", "A Bader charge is not an oxidation state: in a salt it's usually smaller, and in an alloy it also counts how the atoms share the space.", "Our own script averages the atoms' charges, and gives any maximum of the density on a bond between two like atoms of a non-metal or metalloid to those atoms.", "Electrons between the atoms, as in an electride, count as an atom's unless the density has a maximum there."], "values": {"mean_charges_e": {"Ca": 1.35, "Sc": 1.53, "Zn": -0.17}, "charges_of_unlike_sites_e": {"Zn1": -0.15, "Zn2": -0.08, "Zn3": -0.18, "Zn4": -0.15, "Zn5": -0.22, "Zn6": -0.17}, "mean_basin_volumes_Å3": {"Ca": 13.6, "Sc": 13.1, "Zn": 15.6}}, "structure": {"cell": {"a": 8.826, "c": 12.944}, "sites": [["Ca", "3a", 0, 0, 0.0008], ["Sc", "3a", 0, 0, 0.3302], ["Zn", "3a", 0, 0, 0.5602], ["Zn", "3a", 0, 0, 0.7603], ["Zn", "9b", 0.1654, 0.8346, 0.1495], ["Zn", "9b", 0.168, 0.832, 0.4975], ["Zn", "9b", 0.1741, 0.8259, 0.8442], ["Zn", "18c", 0.0358, 0.3668, 0.3304]], "relaxed_in": "r²SCAN", "starting_structure": "a calculated one from the Alexandria database"}, "ground_state": {"method": "r²SCAN", "program": "our DFT code", "energy_above_hull_meV_per_atom": 19, "magnetic_order": "none"}, "run_times": {"this_property": ["Our DFT code, r²SCAN single point with Bader charges (19 atoms, 400 k-points): 41 s on 16 vCPUs (AMD EPYC)."]}}